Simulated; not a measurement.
{"formula": "MgIr2In2", "space_group": "Immm", "property": "optical response and colour of a metal", "method": {"name": "r²SCAN", "program": "dft", "known_error": "In our tests on 21 metals, its reflectance near 633 nm missed the measured one by 4 percentage points in the median, but by 19 to 28 in copper, TiN and AuAl₂, and in an earlier test by 38 in VN."}, "notes": ["The spectrum is that of independent particles, without local fields or spin–orbit coupling. The free electrons' damping isn't calculated, but taken as 0.1 eV. The transitions between bands are smeared by 0.1 eV, and their lifetimes, which would smooth peaks and dips, are left out.", "A reflectance is a flat surface's at normal incidence, and the colour is that of its mirror reflection in daylight. They and ε are means over polarisations. The film is free-standing and has that mean ε, and the sunlight is AM1.5G. The sphere is far smaller than the wavelength, and a value for a range is a mean over photon energy.", "The lowest plasmon is taken as the first energy at which ε₁ rises through zero with an ε₂ under 2, or under 5 if that zero is sharp. The strongest peak of energy loss can lie far higher. Over 8 eV ε₁ often grazes zero, so the plasmon can be many eV wide, and another zero could have counted. Its energy hasn't been tested against measurement."], "values": {"unscreened_plasma_energy_of_free_electrons_eV": 5.12, "least_unscreened_plasma_energy_over_polarisations_eV": 3.8, "polarisation_of_plasmon_and_onset": "along a", "lowest_plasmon_eV": 14.16, "interband_onset_eV": null, "reflectance_percent": {"450 nm": 47, "550 nm": 50, "633 nm": 52, "650 nm": 53}, "permittivity_at_633_nm": {"ε1": -3.9, "ε2": 18}, "interband_ε2": {"0.5 eV": 19, "0.75 eV": 27, "1 eV": 33, "1.25 eV": 21, "1.5 eV": 20, "2 eV": 16, "3 eV": 6.4, "5 eV": 11}, "plasmonic_quality_−ε1/ε2_at_633_nm": 0.22, "colour_CIELAB": {"L*": 76, "a*": 0, "b*": 4, "C*": 4}, "sunlight_absorbed_by_an_opaque_piece_percent": 44, "daylight_through_a_10_nm_film_percent": 31, "width_of_hyperbolic_range_eV": 0.0, "absorption_of_a_small_sphere_in_water_um2_per_um3": {"400 to 700 nm": 19, "700 to 1350 nm": 6.9}, "mean_interband_ε2_from_800_to_2500_nm": 25}, "structure": {"cell": {"a": 4.196, "b": 5.787, "c": 7.469}, "sites": [["Mg", "2a", 0, 0, 0], ["Ir", "4h", 0, 0.224, 0.5], ["In", "4j", 0.5, 0, 0.2987]], "relaxed_in": "r²SCAN", "starting_structure": "a calculated one from the Alexandria database"}, "ground_state": {"method": "r²SCAN", "program": "dft", "energy_above_hull_meV_per_atom": 27, "magnetic_order": "none"}, "notes_on_the_results": {"notes": ["The free electrons' plasma energy is 5.12 eV (5.7 along a, 3.8 along b and 5.6 along c). The plasmon is given for light polarised along a, where the crystal conducts best. That polarisation's ε₁ first rises through zero at 3.72 eV, but with an ε₂ of 5.8 that is too damped to count as a plasmon. The lowest zero that is sharp, or has little loss, is the plasmon at 14.16 eV.", "Up to 8 eV, the mean ε₂ of the transitions between bands has local peaks of 34 at 0.9 eV and 15 at 4.6 eV. For light polarised along a, the ε₂ of the transitions between bands is already over 1 at 0.3 eV, the lowest energy that is looked at, so no onset is given. A clear window, in which it stays under 1 just above the plasmon, is looked for only where the plasmon lies under 5 eV.", "At 633 nm, by axis, ε is −5.5 + 22i along a, 1.8 + 7.8i along b and −8.1 + 23i along c. Depending on the polarisation, it reflects 60% along a, 34% along b and 63% along c, a contrast of 29 points.", "Between 0.5 and 5 eV, a small sphere of it in water absorbs with its most prominent peak at 3.12 eV, where its cross-section for each volume is 33 μm² per μm³ and ε is −3.1 + 6.5i for the polarisation that absorbs most. By 5 eV that cross-section has risen further, to 45. The sphere's plasmon needs ε₁ near −3.5 and a small ε₂.", "From 1.63 eV to 3.71 eV, ε₁ is negative for one polarisation and positive for another, and that is the widest of several such stretches. But to count as hyperbolic it has to be larger in size than ε₂ in both, and no such range is 0.05 eV wide. Within that stretch it comes nearest at 2.80 eV, where ε is −6.3 + 8.8i along a, 7.8 + 5.0i along b and −3.9 + 8.3i along c."]}, "run_times": {"this_property": ["r²SCAN single point with independent-particle optics (5 atoms, 720 k-points, 180-point k-mesh for the optics, 74 bands, k·p interpolation between the k-points): 59 s on 4 vCPUs (AMD EPYC)."]}}